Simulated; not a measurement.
{"step": "MoCp(CO)2(NO)* → MoCp(CO)(NO)* + CO*", "covered_by": "O*, 18 in the cell, or 10.8 a nm²", "abbreviations": {"Cp": "cyclopentadienyl, C5H5"}, "face": "Mo(321)", "about": "Part of a network of reactions for the thermal atomic layer deposition of Mo on itself. The slab was cut from the crystal at rev-vdW-DF2's lattice (a = 3.149 Å), and is 8.2 Å thick, with its lowest 45% of atoms held. It has narrow (110) terraces, between close-packed steps. In rev-vdW-DF2's tests of this slab with Cl, CO and an adatom, a finer k-mesh than the energies' moved an energy of adsorption by up to 0.02 eV (0.9%), a wider cell (where the site was the same) by 0.010 eV (0.5%), and more held layers by 0.007 eV (0.4%), where the percentages are of those energies' mean size.", "method": "Plane-wave PAW DFT in our DFT code. rev-vdW-DF2 made the structures and vibrations, from starts that learned potentials proposed, and r²SCAN+rVV10, optB88-vdW and RPBE are single points on those structures. optB88-vdW is close kin to rev-vdW-DF2, so their agreement shows little. RPBE has no dispersion, so it binds large fragments too weakly, to the slab and to each other. A star marks what is adsorbed. Energies are electronic, with no zero-point energy unless they say so. PET-MAD ran with D3 dispersion. The slab is Mo99, with its lowest 45 atoms held, in a cell of 1.67 nm² by 25 Å, with a dipole correction. Its k-mesh is 2×2 shifted for structures and 2×2 shifted for energies, which are extrapolated from a Gaussian smearing of 0.2 eV. Each energy had a search for lower electronic states. rev-vdW-DF2's also tested for a magnet, and the other methods have spin only where it found one. In a bond or a structure the slab's atoms are marked (s) and the layer's (l), and z is from the slab's highest atom under the layer alone. Atoms count as bonded within 1.22 times the sum of their covalent radii plus 0.1 Å, and hollows of different stacking aren't told apart. Wavenumbers are with the slab held still, so by the reduced mass the stretch of a bond to one of its atoms is too low, by up to about half where that atom is much the lighter. The layer is held still too, so the stretch of a heavy atom's bond to one of its light atoms can be several times too low. The layer's copies are spectators, and whatever the equation names is added to them. Every structure has that same count, which stay whole on the slab but are arranged anew, and its energy is taken against the layer alone, as its own search arranged it, which needn't be the lowest way. What is added can squeeze the spectators into the rest of a small cell, which can cost more than on a wide face at this coverage. Only a metal atom that is added, bare or in a complex, may bond to spectators, and not if one of its ligands is their like. Any other bond to one counts as another species, and so as another step. Whether such a layer would form, or last at a process's temperature, isn't tested here. Each reactant and product is at its lowest found, in a cell of its own with the whole layer. But MoCp(CO)2(NO)* was sought by landing the free molecule, so a lower form may lie behind a barrier. A path may pass through such a form, and the values still count from the given one.", "the_layer_alone_in_rev-vdW-DF2": {"copies_by_their_bonds": {"O to 3 Mo": 18}}, "search": "The learned potential PET-MAD began 18 scans and 40 guesses with the bonds half made, tried tops in 64 further arrangements of the spectators, and refined the lowest. DFT tried 3 of its lowest paths, and a lower one may exist. Moves between sites, of the spectators too, are taken to be faster than the step.", "known_errors": ["Against 15 barriers of small molecules on Ru, Rh, Ir and NiAl, derived from measurements (three are those of functionals that match molecular beams, one of them RPBE), the mean absolute error was 0.41 eV (46% of the mean size) in rev-vdW-DF2, 0.50 (55%) in r²SCAN+rVV10, 0.35 (39%) in optB88-vdW and 0.16 (18%) in RPBE. On average rev-vdW-DF2 put the 7 from the gas 0.56 eV (77%) too low, the 5 splittings on the surface 0.29 eV (31%) too low and the 3 recombinations 0.28 eV (22%) too high. In rev-vdW-DF2, 29 differences between them of over 0.2 eV (0.87 on average) were 58% off, and 86% had the right sign. So rev-vdW-DF2 missed our pass mark (0.2 eV and 25%, with differences under 50% off and 85% right in sign). RPBE met it. Trends between faces are barely tested. No measured case had a halogen, a precursor or a large ligand, or was on Mo or a silicide.", "In all 26 whole reactions that were checked against tabulated enthalpies (of metal halides, carbonyls and RuO₄), all four methods put the way from the gaseous precursor to the film too far uphill, by a mean 1.6 to 1.9 eV a molecule (47% to 57% of the mean size). Their spread doesn't show this error, and how it's shared among the steps is unknown.", "That check is of clean faces. Among spectators only two values were checked, water's binding among O on Ru and CO's barrier to burning among O on Rh (with 0.44 of a layer, against the measured 0.5), and the mean absolute error was 0.18 eV (20% of the mean size) in rev-vdW-DF2, 0.33 (37%) in r²SCAN+rVV10, 0.18 (21%) in optB88-vdW and 0.27 (30%) in RPBE. These are too few for a pass.", "A lower arrangement may exist. A fragment that is no step's reactant has seldom had such a start.", "Of 161 random states and tops on covered faces, a search twice as long from another seed found one lower by over 0.1 eV for 29 (18%), by 1.12 eV at most, and only a higher one for 25. It found one for 1 of the 2 that had none.", "In 14 random cases with no spin in the narrower cells, VASP's r²SCAN+rVV10 gave the saddles' heights over their two ends within 0.008 eV of this program's on average (1.0% of their mean size), and 0.04 eV at worst."], "outcome": "The top is a saddle that was converged on DFT's forces, with a negative curvature along its mode. DFT relaxations from its two sides gave the structures before and after it. Those could stop at 0.05 eV/Å, so either may be a shelf and no true minimum.", "top_above_the_reactants_eV": {"covered": {"rev-vdW-DF2": 0.89, "r²SCAN+rVV10": 0.92, "optB88-vdW": 0.84, "RPBE": 0.76, "range": "0.16 eV, 19% of their mean size (0.08 eV without RPBE)"}, "clean": {"rev-vdW-DF2": 0.49, "r²SCAN+rVV10": 0.58, "optB88-vdW": 0.49, "RPBE": 0.47}}, "top_above_the_free_molecule_eV": {"covered": {"rev-vdW-DF2": -2.23, "r²SCAN+rVV10": -2.72, "optB88-vdW": -2.16, "RPBE": 0.77, "range": "3.49 eV, 177% of their mean size (0.56 eV without RPBE)", "signs": "differ, but only by RPBE's"}, "clean": {"rev-vdW-DF2": -5.82, "r²SCAN+rVV10": -6.5, "optB88-vdW": -5.58, "RPBE": -2.8}}, "rise_of_the_top_from_the_clean_face_eV": {"rev-vdW-DF2": 3.59, "r²SCAN+rVV10": 3.78, "optB88-vdW": 3.42, "RPBE": 3.57, "range": "0.36 eV, 10% of their mean size (0.36 eV without RPBE)", "signs": "agree"}, "entrance": "PET-MAD pressed the molecule through the layer onto the slab and lifted it off in several ways, and DFT relaxed only the highest point of the lowest one or two, with the height of its centre held and springs that keep its bonds from stretching far, which can raise it. A point whose layer then moved by over 0.8 Å is passed over, so the easiest way in may be lower. It lay 3.5 Å from the slab, and at -0.30 eV against the free molecule in rev-vdW-DF2. So no clear barrier over the gas was seen, but the potential may hide one further in.", "rates": {"about": "By transition-state theory, at kT/h over the highest in free energy of the top and the two sides, with no tunnelling, diffusion or count of equivalent paths. Where two fragments meet, a constant is per site, and is to be multiplied by both coverages. The adsorbate's atoms vibrate harmonically on a rigid slab, with imaginary modes and those under 50 cm⁻¹ raised to that, which understates the entropy of what is loosely bound. They leave out the layer's own vibrations and the entropy of its arrangements. The products apart have no energy here, so no rise to them is counted.", "°C": [200, 300, 400], "forward": {"rev-vdW-DF2_zero_point_change_to_the_top_eV": 0.0, "rev-vdW-DF2_prefactor_over_the_top_at_300_°C_per_s": "6.4e+12", "log10_rate_constant_per_s": {"rev-vdW-DF2": [3.3, 5.0, 6.1], "r²SCAN+rVV10": [3.0, 4.7, 5.9], "optB88-vdW": [3.9, 5.5, 6.6], "RPBE": [4.7, 6.1, 7.1], "range": [1.7, 1.4, 1.2], "range_without_RPBE": [0.9, 0.8, 0.7]}}, "from_the_gas": {"about": "Of an ideal gas that is trapped at every collision, and then either leaves or takes this step, on 15 sites a nm². It assumes a free way to where the path begins, which may be a ready hole in the layer, so the real chance may be orders of magnitude lower.", "collisions_per_site_and_s_at_10_Pa": [5100.0, 4700.0, 4300.0], "log10_chance_per_collision_if_the_way_in_is_free": {"rev-vdW-DF2": [0.0, 0.0, 0.0], "r²SCAN+rVV10": [0.0, 0.0, 0.0], "optB88-vdW": [0.0, 0.0, 0.0], "RPBE": [-17.4, -16.0, -14.9], "range": [17.4, 16.0, 14.9], "range_without_RPBE": [0.0, 0.0, 0.0]}}}, "in_rev-vdW-DF2": {"apart": {"MoCp(CO)2(NO)*": "Mo to 5 Mo; C to 2 Mo; O to 2 Mo; C to 4 Mo; O to 3 Mo; N to 3 Mo; O to 1 Mo"}, "along_the_path": {"before": {"eV_against_the_top_on_the_structures_mesh": -0.91, "parting_Mo1–C14_Å": 2.08, "bonded": "Mo to 5 Mo; C to 2 Mo; O to 2 Mo; C to 4 Mo; O to 3 Mo; N to 3 Mo; O to 1 Mo"}, "top": {"eV_against_the_top_on_the_structures_mesh": 0.0, "parting_Mo1–C14_Å": 2.79, "bonded": "Mo to 5 Mo; C to 2 Mo; O to 2 Mo (×2); C to 3 Mo; N to 2 Mo; O to 1 Mo"}, "after": {"eV_against_the_top_on_the_structures_mesh": -0.23, "parting_Mo1–C14_Å": 3.38, "bonded": "Mo to 5 Mo; C to 2 Mo; O to 2 Mo (×2); C to 3 Mo; N to 2 Mo; O to 1 Mo"}}, "at_the_top": {"bonds_to_the_slab_Å": {"Mo1–Mo(s)": [2.98, 2.98, 3.06, 3.16, 3.24], "C12–Mo(s)": [2.08, 2.25], "O13–Mo(s)": [2.1, 2.26], "C14–Mo(s)": [2.0, 2.1, 2.57], "O15–Mo(s)": [2.14, 2.29], "N16–Mo(s)": [2.06, 2.08], "O17–Mo(s)": [2.03]}, "own_bonds_Å": {"Mo1–C2": 2.32, "Mo1–C4": 2.35, "C2–C4": 1.43, "Mo1–C6": 2.36, "C4–C6": 1.42, "Mo1–C8": 2.37, "C6–C8": 1.43, "Mo1–C10": 2.36, "C2–C10": 1.43, "C8–C10": 1.42, "Mo1–C12": 1.99, "C12–O13": 1.35, "C14–O15": 1.32, "Mo1–N16": 2.06, "N16–O17": 1.37}, "bader_charge_e": -2.46, "bader_charges_e": {"Mo1": 1.19, "C2": -0.13, "C4": -0.09, "C6": -0.1, "C8": -0.1, "C10": -0.11, "C12": -0.13, "O13": -1.06, "C14": -0.1, "O15": -1.08, "N16": -0.66, "O17": -0.63}, "work_function_eV": {"the_layer_alone": 5.27, "with_it": 5.25}, "wavenumbers_cm-1": "234i 47 98 118 131 155 178 207 217 278 309 322 329 347 372 380 441 464 476 484 515 561 584 588 607 633 819 823 839 858 872 928 935 947 997 1009 1053 1059 1082 1120 1150 1247 1354 1367 1414 1427 3144 3145 3157 3170 3175", "to_the_nearest_spectators_Å": ["C12–O(l) 2.44", "O17–O(l) 2.57", "O15–O(l) 2.66"], "structure_Å": "Mo1 0.00 0.00 1.17; C2 -1.21 -0.40 3.11; H3 -2.29 -0.55 3.04; C4 -0.55 0.85 3.29; H5 -1.03 1.82 3.36; C6 0.85 0.62 3.27; H7 1.63 1.38 3.35; C8 1.05 -0.79 3.14; H9 2.02 -1.29 3.12; C10 -0.21 -1.42 3.04; H11 -0.39 -2.48 2.98; C12 1.92 0.25 0.68; O13 3.04 -0.13 1.33; C14 -1.93 -1.78 0.24; O15 -1.97 -2.59 1.29; N16 -0.98 1.75 0.70; O17 -1.61 2.67 1.50; Mo(s) -0.10 -0.52 -1.77; Mo(s) -2.10 1.09 -0.92; Mo(s) 0.15 2.54 -0.84; Mo(s) 2.14 -1.70 -0.02; Mo(s) -0.11 -2.81 -0.04; Mo(s) 2.23 0.85 -1.46; Mo(s) 4.58 0.00 -0.09; Mo(s) -2.46 -1.90 -1.68; Mo(s) -2.60 -4.26 0.12; Mo(s) -2.08 4.18 0.24; O(l) 3.53 1.87 -0.18; O(l) -1.13 5.19 1.48; O(l) -3.93 -4.38 1.40"}}, "doubts": ["Some of these results are doubtful; see the notes after them."], "notes_on_the_results": {"doubts": ["On PET-MAD 11 of 64 starts of MoCp(CO)2(NO)* on the clean face broke up, so it may split as it lands. Its state is only the lowest that stayed whole."]}, "run_times": ["a search for a fragment's layers with the learned potential PET-MAD (139 atoms): 3,742 s on 16 vCPUs (AMD EPYC).", "anneals by molecular dynamics, and relaxations with a learned potential, and not DFT (117 atoms): 138 s on one shared H100.", "relaxations with a learned potential, and not DFT (117 atoms): 1 s on one shared H100.", "rev-vdW-DF2 relaxation of a slab in our DFT code, 4 runs (117 atoms): 170 to 453 s each on 16 vCPUs (AMD EPYC, Intel Xeon).", "rev-vdW-DF2 single point on a slab in our DFT code, with a search for lower electronic states, 3 runs (117 to 134 atoms): 55 to 1,835 s each on 16 vCPUs (AMD EPYC, Intel Xeon).", "a search for a fragment's poses with the learned potential PET-MAD (116 atoms): 891 s on 16 vCPUs (AMD EPYC).", "a search for a step's saddles with the learned potential PET-MAD, 2 runs (116 to 134 atoms): 2,290 to 2,318 s each on 16 vCPUs (AMD EPYC).", "a search for a fragment's poses among spectators with the learned potential PET-MAD (134 atoms): 1,394 s on 16 vCPUs (AMD EPYC).", "rev-vdW-DF2 search for a saddle and its ends in our DFT code, with the learned potential PET-MAD choosing the steps (134 atoms): 2,998 s on 16 vCPUs (AMD EPYC).", "r²SCAN+rVV10 single point on a slab in our DFT code, with a search for lower electronic states, 2 runs (117 to 134 atoms): 299 to 435 s each on 16 vCPUs (AMD EPYC).", "optB88-vdW single point on a slab in our DFT code, with a search for lower electronic states, 2 runs (117 to 134 atoms): 70 to 234 s each on 16 vCPUs (AMD EPYC, Intel Xeon).", "RPBE single point on a slab in our DFT code, with a search for lower electronic states, 2 runs (117 to 134 atoms): 73 to 356 s each on 16 vCPUs (AMD EPYC, Intel Xeon).", "rev-vdW-DF2 force constants of an adsorbate by finite differences in our DFT code, 3 runs (134 atoms): 1,046 to 2,042 s each on 16 vCPUs (AMD EPYC, Intel Xeon)."]}